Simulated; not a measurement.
{"material": "amorphous ZnSnO₃", "defect": "Sn vacancy", "method": "These results are calculated by density functional theory, in the hybrid HSE06 unless a key names another functional. The film is modelled by 6 periodic cells, with no surface, which were chosen from 8 for a low energy and a wide gap. First the learned potential PET-MAD-S 1.6 quenched them from the melt at about 60 K/ps, with springs to keep hot anions from pairing. r²SCAN then aged each by keeping whichever of over 100 local disturbances lowered it, and r²SCAN+rVV10 relaxed it to zero stress. Plain r²SCAN then relaxed its atoms once more. Each site is a random Sn atom of a cell. The film only relaxes about the defect, and isn't melted or annealed with it. The search can move the defect by a bond or more, and to another place at each charge. Our plane-wave PAW DFT code relaxed each charge at fixed volume and spin, first in r²SCAN (500 eV) from distorted starts and from the neighbouring charges' structures, and then in HSE06 (450 eV) from the best of those, at the k-point (¼, ¼, ¼), with Γ too for the band edges. Spin–orbit coupling and zero-point motion are left out. Charged cells have Kumagai and Oba's correction, and vertical levels that of Gake et al., both in our own code, with the film's dielectric constants from perturbation theory in r²SCAN, at Γ in one to three of its cells.", "known_error": "In our tests, mostly on vacancies, H and main-group guests in oxides and nitrides, a site's thermodynamic level in HSE06 moved by 0.05 eV in VASP at the same structures (root mean square), by 0.2 in a cell four times as large, and by 0.2 with 60% more starts, which moved a mean of six sites by 0.1. Most hardly moved, and a few by 1 eV or more. Those starts moved HSE06's vertical levels by 0.4 eV, and formation energies in both HSE06 and r²SCAN by 0.2, apart from two sites in Si₃N₄. Where we compared them, HSE06's gaps of such cells lay from about 1.5 eV under measured ones (SiO₂ and AlN) to about 1 over (Nb₂O₅), so whether a level near an edge is in a real film's gap isn't settled.", "check_against_measurements": "In HSE06, eleven vertical levels in amorphous oxides were 0.9 eV from measured absorption, photoemission and detrapping energies (root mean square), which misses our bar of 0.6, though an absorption also has the attraction that these leave out. The error in a change was 1.2 eV, against 2.1 for predicting none. HSE06's thermodynamic levels in two silicate glasses failed against redox potentials in melts: under 80% of pairs were in order, and changes were worse than predicting none. A melt compensates each charge and these cells don't, and the errors follow the defect's charge, by about 1 eV for each unit.", "definitions": "A level is the Fermi level at which two relaxed charges are equal in energy, whatever barrier lies between them. A vertical level keeps the atoms of its first charge, and has no attraction between electron and hole. Each method's edges are its own highest filled and lowest empty levels of the same cell with nothing added. They can be tail states, and they and the film's own traps can lie on the miscoordinated atoms that a fast quench leaves. U is the level at which a charge gains an electron less that at which it loses one. It is given only at sites where every carrier is on or beside the defect, so its mean needn't be the difference of the mean levels. A carrier counts as spread if under about half of it lies in a sphere of 15 atoms' volume. So small a cell can't hold a shallow, hydrogen-like state. A state with no unpaired electron is spin-restricted. Each method has its own state of each charge, which is the lowest that it found, except that one with a spread carrier has to be 0.7 eV lower to count, and one with a carrier trapped elsewhere 0.5 eV. Charges that weren't tried can be lower, as the film itself can trap further carriers. A bond is any contact within 0.45 Å of the covalent radii's sum that no third atom bridges at over 80°. Formation energies have the Fermi level at the method's own valence edge, and exchange atoms with grey Sn. They leave out what the glass itself gained, where undoing the defect shows a gain. An atom's spin or share is that in its Voronoi cell.", "charges_tried": ["−2", "−3", "−4"], "site": "1 of 6", "place_angstrom": [7.51, 10.16, 7.87], "bonds_of_the_Sn_that_was_there_in_r2scan": "O at 1.99, O at 2.02, O at 2.04, O at 2.05, O at 2.15, O at 2.18 Å", "the_host_cells_atoms_by_number_of_bonds_in_r2scan": {"O": {"2": 1, "3": 37, "4": 25}, "Sn": {"4": 1, "5": 3, "6": 17}, "Zn": {"4": 13, "5": 8}}, "structure_before_relaxing_made_from_the_r2scan_host": {"lattice_angstrom": [[10.799, 0.252, 0.291], [0.252, 10.941, -0.074], [0.291, -0.074, 10.643]], "positions_angstrom": {"O1": [6.51, 0.92, 1.59], "O2": [8.51, 8.46, 8.79], "O3": [3.35, 7.03, 10.05], "O4": [1.83, 7.25, 5.17], "O5": [8.7, 5.5, 8.69], "O6": [9.95, 6.02, 1.6], "O7": [6.91, 10.3, 9.82], "O8": [4.83, 1.74, 10.33], "O9": [7.88, 2.51, 9.58], "O10": [3.38, 1.54, 7.78], "O11": [5.25, 3.6, 7.55], "O12": [9.6, 1.03, 5.96], "O13": [0.93, 9.76, 4.57], "O14": [3.6, 4.59, 0.73], "O15": [1.62, 7.01, 1.68], "O16": [9.94, 3.93, 10.55], "O17": [7.92, 3.6, 6.75], "O18": [5.85, 6.64, 6.92], "O19": [7.98, 9.49, 5.99], "O20": [0.37, 5.46, 3.86], "O21": [3.72, 10.07, 10.21], "O22": [7.04, 3.66, 1.33], "O23": [10.04, 3.41, 4.67], "O24": [1.67, 1.72, 10.28], "O25": [6.2, 4.75, 9.78], "O26": [8.6, 6.66, 6.14], "O27": [9.25, 11.02, 8.39], "O28": [8.6, 8.75, 1.28], "O29": [1.96, 3.29, 6.01], "O30": [10.8, 5.48, 7.01], "O31": [9.49, 2.58, 2.19], "O32": [4.8, 1.53, 5.27], "O33": [3.15, 5.47, 6.84], "O34": [3.21, 10.28, 5.42], "O35": [1.3, 3.38, 1.96], "O36": [5.71, 9.14, 1.21], "O37": [1.4, 10.39, 7.95], "O38": [10.59, 8.8, 6.87], "O39": [5.91, 4.59, 4.98], "O40": [3.18, 5.03, 4.1], "O41": [9.2, 10.91, 3.46], "O42": [5.79, 10.15, 3.89], "O43": [6.98, 7.64, 3.64], "O44": [5.98, 7.48, 9.57], "O45": [0.38, 8.91, 0.02], "O46": [1.98, 4.32, 9.0], "O47": [11.11, 6.68, 9.24], "O48": [5.64, 9.64, 7.41], "O49": [2.97, 8.11, 7.64], "O50": [1.06, 10.74, 1.96], "O51": [4.67, 7.82, 4.86], "O52": [1.94, 1.51, 4.16], "O53": [9.42, 0.45, 0.53], "O54": [4.78, 3.0, 2.86], "O55": [8.41, 5.19, 3.49], "O56": [4.76, 6.61, 2.02], "O57": [3.22, 8.94, 2.57], "O58": [7.09, 2.25, 4.18], "O59": [9.94, 8.42, 3.5], "O60": [6.85, 1.24, 7.35], "O61": [3.83, 0.55, 2.27], "O62": [10.58, 2.77, 7.88], "O63": [7.37, 6.58, 0.84], "Sn64": [2.48, 10.59, 3.38], "Sn65": [10.82, 4.52, 8.84], "Sn66": [9.68, 7.17, 7.73], "Sn67": [8.8, 1.93, 7.72], "Sn68": [8.12, 4.8, 10.51], "Sn69": [9.74, 9.96, 5.19], "Sn70": [2.51, 0.41, 9.1], "Sn71": [6.2, 2.79, 5.97], "Sn72": [8.1, 1.92, 0.8], "Sn73": [10.1, 9.98, 1.9], "Sn74": [10.3, 4.42, 2.87], "Sn75": [1.59, 5.22, 5.44], "Sn76": [5.09, 10.94, 0.46], "Sn77": [5.5, 1.13, 3.38], "Sn78": [1.82, 8.97, 6.3], "Sn79": [7.45, 8.41, 10.55], "Sn80": [4.7, 6.2, 0.04], "Sn81": [5.17, 8.38, 2.98], "Sn82": [8.53, 7.08, 2.59], "Sn83": [4.56, 5.96, 5.49], "Zn84": [5.11, 9.93, 5.66], "Zn85": [2.45, 8.61, 0.64], "Zn86": [6.69, 4.13, 3.25], "Zn87": [0.41, 2.14, 5.58], "Zn88": [4.82, 8.05, 8.12], "Zn89": [9.0, 1.83, 4.1], "Zn90": [2.35, 6.45, 8.49], "Zn91": [0.93, 7.38, 3.45], "Zn92": [10.67, 10.22, 9.44], "Zn93": [3.22, 3.55, 7.62], "Zn94": [0.45, 1.55, 1.29], "Zn95": [11.11, 7.16, 0.51], "Zn96": [2.97, 1.35, 5.91], "Zn97": [5.0, 3.22, 0.96], "Zn98": [6.78, 5.19, 7.82], "Zn99": [5.9, 2.32, 8.89], "Zn100": [7.08, 7.7, 5.61], "Zn101": [2.95, 5.79, 2.3], "Zn102": [2.87, 3.06, 3.32], "Zn103": [9.0, 4.88, 5.54], "Zn104": [2.08, 3.57, 0.09]}}, "gap_in_hse06_ev": 2.4, "gap_in_r2scan_ev": 1.2, "levels": [{"charges": "−2/−3", "above_valence_edge_in_hse06_ev": 1.59, "below_conduction_edge_in_hse06_ev": 0.81, "above_valence_edge_in_r2scan_ev": 0.46}, {"charges": "−3/−4", "above_valence_edge_in_hse06_ev": 1.75, "below_conduction_edge_in_hse06_ev": 0.66, "above_valence_edge_in_r2scan_ev": 0.82}], "vertical_levels": [{"from_charge": "−3", "to_charge": "−4", "above_valence_edge_in_hse06_ev": 3.54, "below_conduction_edge_in_hse06_ev": -1.13, "notes_on_hse06": ["Here it lies within the conduction band."]}], "u_by_charge_in_hse06_ev": {"−3": 0.15}, "states_in_hse06": [{"charge": "−2", "unpaired_electrons": 0, "carriers": "on or beside the defect", "lowest_of_the_charges_tried_at_fermi_levels": "below 1.59 eV", "formation_energy_in_r2scan_ev": 9.29, "correction_included_in_hse06_ev": 0.97, "new_bonds_between_anions": ["O9–O27 at 1.48 Å"], "other_minima": [{"uncorrected_energy_over_this_in_hse06_ev": 0.49, "unpaired_electrons": 2}, {"uncorrected_energy_over_this_in_hse06_ev": 0.5, "unpaired_electrons": 2, "carriers": "some trapped elsewhere in the film"}], "unpaired_electrons_tried_in_either_method": [0, 2], "starts": {"HSE06": 4, "r²SCAN": 27}, "largest_force_ev_per_angstrom": 0.034, "relaxed_positions_of_atoms_that_moved_over_0.15_angstrom": {"O2": [9.07, 8.53, 9.19], "O5": [9.0, 5.56, 8.9], "O6": [9.69, 5.89, 1.34], "O7": [6.76, 10.28, 9.82], "O8": [4.99, 1.58, 10.17], "O9": [7.91, 1.61, 9.42], "O10": [3.11, 1.45, 7.89], "O11": [5.1, 3.73, 7.42], "O12": [9.71, 0.87, 5.87], "O13": [0.89, 9.56, 4.44], "O14": [3.74, 4.57, 0.57], "O15": [1.6, 6.82, 1.7], "O16": [9.66, 3.53, 10.34], "O19": [8.06, 9.31, 5.96], "O20": [0.22, 5.49, 3.94], "O22": [7.14, 3.63, 1.2], "O24": [1.76, 1.68, 10.58], "O25": [6.41, 4.88, 9.81], "O26": [8.62, 6.63, 6.38], "O27": [9.01, 11.52, 8.68], "O29": [2.03, 3.3, 5.79], "O32": [4.6, 1.83, 5.13], "O34": [3.02, 10.31, 5.35], "O35": [1.2, 3.71, 1.85], "O37": [1.22, 10.29, 8.14], "O39": [5.89, 4.72, 4.9], "O42": [5.85, 10.3, 4.02], "O44": [6.04, 7.61, 9.49], "O45": [0.41, 8.78, 0.17], "O46": [1.87, 4.07, 8.94], "O47": [11.35, 6.67, 9.2], "O48": [5.36, 10.25, 7.35], "O49": [3.08, 8.25, 7.59], "O52": [1.73, 1.59, 3.77], "O54": [4.88, 3.05, 2.73], "O60": [6.86, 1.27, 6.84], "O62": [10.51, 2.76, 7.66], "O63": [7.22, 6.7, 0.88], "Sn65": [10.76, 4.38, 8.79], "Sn66": [9.81, 7.21, 7.87], "Sn67": [8.77, 1.92, 7.28], "Sn68": [8.29, 5.0, 10.68], "Sn69": [9.74, 9.8, 5.13], "Sn70": [2.3, 0.35, 9.28], "Sn71": [6.11, 2.97, 5.92], "Sn72": [8.28, 1.94, 0.76], "Sn79": [7.49, 8.57, 10.48], "Sn80": [4.84, 6.3, 0.06], "Zn84": [6.54, 10.41, 5.83], "Zn87": [0.57, 2.08, 5.4], "Zn88": [4.98, 8.43, 8.01], "Zn90": [2.48, 6.57, 8.45], "Zn92": [10.45, 10.0, 9.49], "Zn93": [3.15, 3.41, 7.53], "Zn94": [0.81, 1.7, 1.76], "Zn96": [3.86, 0.5, 6.44], "Zn97": [5.08, 3.14, 0.71], "Zn98": [6.49, 5.15, 7.89], "Zn99": [5.99, 0.73, 8.62], "Zn100": [7.14, 7.57, 5.66], "Zn101": [2.98, 5.56, 2.21], "Zn102": [3.2, 2.97, 4.03], "Zn103": [9.13, 4.93, 5.66]}}, {"charge": "−3", "unpaired_electrons": 1, "carriers": "on or beside the defect", "lowest_of_the_charges_tried_at_fermi_levels": "above 1.59 eV and below 1.75 eV", "formation_energy_in_r2scan_ev": 9.75, "correction_included_in_hse06_ev": 1.73, "atoms_with_most_spin": [{"atom": "O27", "spin": 0.9, "from_where_the_vacancy_was_made_angstrom": 2.0, "bonds": "Zn at 2.00, Sn at 2.03 Å"}], "other_minima": [{"uncorrected_energy_over_this_in_hse06_ev": 0.26, "unpaired_electrons": 1, "carriers": "some trapped elsewhere in the film"}, {"uncorrected_energy_over_this_in_hse06_ev": 0.31, "unpaired_electrons": 1}], "unpaired_electrons_tried_in_either_method": [1], "starts": {"HSE06": 4, "r²SCAN": 18}, "largest_force_ev_per_angstrom": 0.013, "relaxed_positions_of_atoms_that_moved_over_0.15_angstrom": {"O2": [9.08, 8.4, 9.26], "O5": [8.95, 5.52, 8.84], "O6": [9.7, 5.94, 1.37], "O8": [4.9, 1.57, 10.2], "O9": [7.78, 2.03, 9.41], "O10": [3.14, 1.48, 7.87], "O11": [5.1, 3.78, 7.39], "O14": [3.74, 4.58, 0.59], "O15": [1.62, 6.85, 1.7], "O16": [9.76, 3.64, 10.42], "O19": [8.06, 9.3, 5.94], "O24": [1.75, 1.67, 10.56], "O25": [6.39, 4.93, 9.81], "O26": [8.64, 6.62, 6.33], "O28": [8.52, 8.85, 1.38], "O29": [1.99, 3.31, 5.79], "O32": [4.6, 1.84, 5.15], "O35": [1.18, 3.69, 1.83], "O37": [1.39, 10.24, 8.12], "O39": [5.92, 4.72, 4.9], "O42": [5.88, 10.31, 4.06], "O44": [6.01, 7.66, 9.52], "O45": [0.4, 8.8, 0.15], "O46": [1.92, 4.09, 8.94], "O47": [11.33, 6.61, 9.22], "O48": [5.37, 10.26, 7.41], "O49": [3.11, 8.15, 7.56], "O52": [1.71, 1.58, 3.8], "O60": [6.85, 1.27, 6.89], "O62": [10.5, 2.76, 7.74], "O63": [7.24, 6.73, 0.88], "Sn66": [9.79, 7.18, 7.85], "Sn67": [8.72, 1.89, 7.59], "Sn68": [8.28, 5.02, 10.66], "Sn70": [2.4, 0.37, 9.28], "Sn71": [6.15, 2.96, 5.94], "Sn72": [8.23, 1.97, 0.65], "Sn79": [7.5, 8.59, 10.49], "Sn80": [4.83, 6.32, 0.05], "Zn84": [6.57, 10.43, 5.9], "Zn87": [0.5, 2.08, 5.46], "Zn88": [4.98, 8.43, 8.0], "Zn90": [2.48, 6.52, 8.47], "Zn92": [10.54, 9.93, 9.44], "Zn93": [3.15, 3.42, 7.5], "Zn94": [0.75, 1.69, 1.74], "Zn96": [3.9, 0.48, 6.45], "Zn97": [5.09, 3.14, 0.73], "Zn98": [6.59, 5.12, 7.88], "Zn99": [6.07, 0.83, 8.7], "Zn100": [7.14, 7.57, 5.64], "Zn101": [3.0, 5.57, 2.23], "Zn102": [3.18, 2.96, 4.05], "Zn103": [9.11, 4.88, 5.67]}}, {"charge": "−4", "unpaired_electrons": 0, "lowest_of_the_charges_tried_at_fermi_levels": "above 1.75 eV", "formation_energy_in_r2scan_ev": 10.57, "correction_included_in_hse06_ev": 2.69, "unpaired_electrons_tried_in_either_method": [0], "starts": {"HSE06": 2, "r²SCAN": 11}, "largest_force_ev_per_angstrom": 0.022, "relaxed_positions_of_atoms_that_moved_over_0.15_angstrom": {"O2": [9.05, 8.41, 9.24], "O5": [8.94, 5.5, 8.86], "O6": [9.68, 5.91, 1.3], "O8": [4.89, 1.58, 10.2], "O9": [7.77, 2.0, 9.42], "O10": [3.15, 1.48, 7.86], "O11": [5.09, 3.82, 7.33], "O12": [9.59, 1.3, 5.83], "O13": [0.81, 9.83, 4.78], "O14": [3.76, 4.57, 0.59], "O15": [1.66, 6.8, 1.65], "O16": [9.75, 3.61, 10.42], "O17": [7.87, 3.69, 6.87], "O19": [8.05, 9.27, 5.94], "O24": [1.75, 1.66, 10.55], "O25": [6.39, 4.91, 9.8], "O26": [8.62, 6.57, 6.36], "O27": [9.46, 10.88, 7.81], "O28": [8.41, 8.91, 1.38], "O29": [1.98, 3.34, 5.78], "O32": [4.6, 1.84, 5.15], "O35": [1.16, 3.67, 1.81], "O37": [1.41, 10.23, 8.11], "O38": [10.73, 8.65, 7.01], "O39": [5.95, 4.71, 4.89], "O41": [9.25, 10.79, 3.65], "O42": [5.86, 10.3, 4.05], "O44": [6.02, 7.65, 9.49], "O45": [0.38, 8.82, 0.18], "O46": [1.96, 4.09, 8.95], "O47": [11.32, 6.56, 9.26], "O48": [5.35, 10.24, 7.4], "O49": [3.13, 8.12, 7.58], "O52": [1.72, 1.6, 3.81], "O53": [9.33, 0.31, 0.46], "O55": [8.35, 5.29, 3.37], "O59": [10.03, 8.25, 3.17], "O60": [6.84, 1.25, 6.88], "O63": [7.22, 6.72, 0.85], "Sn66": [9.78, 7.14, 7.88], "Sn68": [8.28, 5.0, 10.68], "Sn69": [9.75, 10.21, 5.79], "Sn70": [2.39, 0.37, 9.27], "Sn71": [6.18, 2.95, 5.94], "Sn72": [8.22, 1.95, 0.65], "Sn79": [7.47, 8.6, 10.48], "Sn80": [4.84, 6.32, 0.05], "Sn82": [8.45, 7.19, 2.51], "Zn84": [6.55, 10.39, 5.88], "Zn87": [0.47, 2.17, 5.41], "Zn88": [5.0, 8.4, 7.98], "Zn92": [10.41, 10.03, 9.34], "Zn93": [3.15, 3.42, 7.48], "Zn94": [0.73, 1.68, 1.73], "Zn96": [3.89, 0.48, 6.43], "Zn97": [5.1, 3.14, 0.72], "Zn98": [6.64, 5.12, 7.88], "Zn99": [6.06, 0.82, 8.69], "Zn100": [7.19, 7.54, 5.6], "Zn101": [3.03, 5.56, 2.23], "Zn102": [3.18, 2.96, 4.05], "Zn103": [9.12, 4.85, 5.71]}}]}